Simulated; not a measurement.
{"formula": "NpPu2F8", "space_group": "C2/m", "property": "relaxed structure and formation energy", "method": {"name": "r²SCAN+U (U = 1 eV on Np and 1 eV on Pu)", "program": "dft", "known_error": "On 18 oxides and halides of Np and Pu in our tests, each left out of the fit of its elements' energies, it missed measured formation enthalpies by 0.04 eV per atom on average, but, partly against estimated enthalpies, it put some halides 0.05 to 0.27 too low."}, "notes": ["A learned potential took the relaxation's first steps, and DFT finished it. No distortion of lower symmetry was looked for, except any that an order of spins or orbitals brings, so the crystal may be unstable against one.", "The values with spin–orbit coupling rest on a further run, with no atom moved and the spins started along c. All the others leave it out.", "The hull is built from a list of measured and predicted phases of these elements, in the same method. Most of those were relaxed by a learned potential and then loosely by DFT, which in a few left the potential's cell as it was.", "The energies of the metals with a U, and of O₂, F₂ and Cl₂, each have a shift that is fitted to measured formation enthalpies.", "In our tests on halides, partly against estimated enthalpies, the method favoured trivalent Np too much, by up to 0.25 eV per atom, which bears on the energy above the hull.", "The density takes Pu's mass number as 244.", "The states at the Fermi level are averaged over about 0.1 eV.", "A label such as F1 counts that element's sites, in the structure's order.", "The formation energy is relative to Np's fitted energy, Pu's fitted energy and F₂'s fitted energy.", "Our list of phases has no other structure of this formula, so none was compared.", "The moments on neptunium and plutonium are the spins alone, without the orbital moment, which opposes the spin and is usually as large or larger. The real moments on neptunium and plutonium, and their order, may be quite different, and in many such metals they vanish. With five 5f electrons plutonium's real moment is about 1 μB at most, and with six it is zero, so a larger spin here doesn't mean a larger real moment.", "Neptunium and plutonium have no stable isotopes, so this crystal is radioactive.", "The formation energy isn't corrected for spin–orbit coupling.", "r²SCAN+U can choose the wrong magnetic order, or give one to a crystal that really has none."], "caution": "Some of these results are doubtful; see the notes after them.", "structure": {"cell": {"a": 13.992, "b": 4.05, "c": 5.868, "beta": 113.34}, "sites": [["Np", "2a", 0, 0, 0], ["Pu", "4i", 0.3255, 0, 0.3254], ["F", "4i", 0.0963, 0, 0.4355], ["F", "4i", 0.1644, 0, 0.941], ["F", "4i", 0.3, 0, 0.7085], ["F", "4i", 0.4782, 0, 0.2066]], "relaxed_in": "r²SCAN+U (U = 1 eV on Np and 1 eV on Pu)", "before_relaxation": {"source": "a calculated one from the Alexandria database", "space_group": "C2/m", "cell": {"a": 14.443, "b": 4.037, "c": 5.811, "beta": 111.04}, "sites": [["Np", "2a", 0, 0, 0], ["Pu", "4i", 0.322, 0, 0.32], ["F", "4i", 0.0958, 0, 0.4338], ["F", "4i", 0.165, 0, 0.9539], ["F", "4i", 0.2901, 0, 0.6952], ["F", "4i", 0.4714, 0, 0.2007]]}}, "values": {"formation_energy_eV_per_atom": -4.051, "energy_above_hull_meV_per_atom": 45, "band_gap_eV": 0.0, "states_at_fermi_level_per_eV_per_atom": 0.84, "unenhanced_sommerfeld_coefficient_mJ_per_K2_per_mol_of_atoms": 1.98, "density_g_per_cm3": 9.54, "volume_Å3_per_atom": 13.88, "magnetic_order": "ferromagnetic", "kind_of_order_is_decided_in_this_method": false, "net_moment_μB_per_formula_unit": 15.0, "band_gap_with_spin_orbit_eV": 0.0, "states_at_fermi_level_with_spin_orbit_per_eV_per_atom": 0.86, "dimensions_of_bonding": 3, "is_polar": false, "nearest_neighbours_Å": {"Np–F": 2.37, "Pu–F": 2.41}, "neighbours": {"Np": "8 F (2 at 2.37, 4 at 2.44 and 2 at 2.46 Å) [distorted NpF₈ cube]", "Pu": "10 F (9 at 2.41 to 2.64 and 1 at 3.02 Å) [2 more F at 3.49 to 3.51 Å]", "F1": "1 Np at 2.37 Å and 2 Pu at 2.46 Å", "F2": "1 Np at 2.46 Å and 3 Pu (1 at 2.48 and 2 at 2.60 Å)", "F3": "3 Pu (1 at 2.41 and 2 at 2.64 Å)", "F4": "2 Np at 2.44 Å and 2 Pu at 2.50 and 3.02 Å"}, "lowest_mixture_of_other_formulas": [{"formula": "PuF3", "space_group": "P6_3cm", "share_of_atoms": 0.727, "formation_energy_eV_per_atom": -4.229, "structure_is_by_analogy": true}, {"formula": "NpF3", "space_group": "P6_3cm", "share_of_atoms": 0.242, "formation_energy_eV_per_atom": -4.209, "structure_is_by_analogy": true}, {"formula": "Np", "share_of_atoms": 0.03}], "energy_above_that_mixture_meV_per_atom": 45}, "notes_on_the_results": {"notes": ["Through its 8 F, Np shares edges with 2 Np and 8 Pu, and corners with 2 Pu. Through its 10 F, Pu shares faces with 2 Pu, edges with 4 Np and 5 Pu, and a corner with 1 Np.", "The lowest calculated mixture of competing phases rests on the fitted energy of Np, with which that metal's compounds can be off by 1 eV for each of its atoms. Alloys and other metal-rich compounds of Np are left out in r²SCAN+U, and one of them might lower the mixture.", "The magnetic order is undecided, since the lowest states are too close to rank with confidence.", "Occupations of the f shells' natural orbitals, out of 1 for each spin, with U = 1 eV on Np and 1 eV on Pu: Np, majority 1.00 × 4, 0.05, 0.03, 0.02 and minority 0.04, 0.03, 0.02, 0.01 × 4; Pu, majority 1.00 × 2, 0.99 × 2, 0.98, 0.50, 0.03 and minority 0.02 × 2, 0.01 × 5. These 5f orbitals are found without spin–orbit coupling, which would mix them, so the real states are combinations of them.", "The electrons with a U may settle in several states, and this is the lowest that a search found in this cell.", "Its Fermi level lies less than 0.1 eV above a gap of about 0.9 eV, with 1 electron between them for every 11 atoms, and less than 0.1 eV below a gap of about 0.5 eV, with 1 hole between them for every 11 atoms.", "The crystal comes out as a metal with its U, which suits insulators: a U favours moments, and an order of charges or orbitals that would open a gap can be missed."]}, "run_times": {"relaxation_and_ground_state": ["The learned potential PET-OMat, first guess at the structure, which DFT may not use (11 atoms): 6 s on 4 vCPUs (AMD EPYC).", "r²SCAN+U single point, 4 runs (11 atoms, spin-polarised): from 45 s (48 k-points, light settings) to 2.3 min (64 k-points) on 4 vCPUs (Intel Xeon), summing to 6.4 min.", "r²SCAN+U single point, 19 runs (spin-polarised): from 29 s (11 atoms, 200 k-points, light settings) to 9.2 min (22 atoms, 288 k-points) on 16 vCPUs, summing to 53 min.", "r²SCAN+U search for the lowest filling of the orbitals, 2 runs (11 atoms, 16 k-points, spin-polarised, light settings): 41 s to 6.5 min each on 4 vCPUs (Intel Xeon).", "r²SCAN+U relaxation (11 atoms, 240 k-points, spin-polarised, 9 steps): 12 min on 16 vCPUs (Intel Xeon).", "r²SCAN+U single point with band energies, 2 runs (11 atoms, 576 k-points, spin-polarised): 1.8 min (bands at 5 k-points) and 3.4 min (bands at 463 k-points) on 16 vCPUs (Intel Xeon).", "r²SCAN+U single point with density of states (11 atoms, 135 k-points, 1,080-point k-mesh for the density of states, spin-polarised): 77 s on 16 vCPUs (Intel Xeon).", "r²SCAN+U+SOC single point with density of states (11 atoms, 135 k-points, 1,080-point k-mesh for the density of states): 7.0 min on 16 vCPUs (Intel Xeon).", "Together these used 22 vCPU-hours."]}}